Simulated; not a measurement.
{"formula": "Ba4Zn2Ga", "space_group": "R-3m", "property": "relaxed structure and formation energy", "method": {"name": "r²SCAN", "program": "dft", "known_error": "On alloys and other crystals with few anions or none in our tests, it missed measured formation enthalpies by 0.05 eV per atom and volumes by 1.5% on average. Its competing phases and elements may have used any of our builds. Put on one zero, their energies agreed within 0.13 meV per atom in nine of ten, but about one magnetic run in fifty ended in another state."}, "notes": ["A learned potential took the relaxation's first steps, and DFT finished it. No distortion of lower symmetry was looked for, except any that an order of spins or orbitals brings, so the crystal may be unstable against one.", "The hull is built from a list of measured and predicted phases of these elements, in the same method. Most of those were relaxed by a learned potential and then loosely by DFT, which in a few left the potential's cell as it was.", "The states at the Fermi level are averaged over about 0.1 eV.", "A label such as Ba1 counts that element's sites, in the structure's order.", "The formation energy is relative to bcc Ba, hcp Zn and α-Ga.", "Our list of phases has no other structure of this formula, so none was compared."], "caution": "Some of these results are doubtful; see the notes after them.", "values": {"formation_energy_eV_per_atom": -0.195, "energy_above_hull_meV_per_atom": 65, "cohesive_energy_eV_per_atom": 2.19, "band_gap_eV": 0.0, "states_at_fermi_level_per_eV_per_atom": 0.8, "unenhanced_sommerfeld_coefficient_mJ_per_K2_per_mol_of_atoms": 1.87, "density_g_per_cm3": 4.55, "volume_Å3_per_atom": 39.08, "magnetic_order": "ferromagnetic", "kind_of_order_is_decided_in_this_method": false, "net_moment_μB_per_formula_unit": 0.61, "dimensions_of_bonding": 3, "is_polar": false, "nearest_neighbours_Å": {"Ba–Ga": 3.44, "Ba–Zn": 3.45}, "neighbours": {"Ba1": "1 Ga at 3.44 Å, 4 Zn (3 at 3.52 and 1 at 3.64 Å) and 6 Ba (3 at 4.07 and 3 at 4.20 Å)", "Ba2": "4 Zn (1 at 3.45 and 3 at 3.56 Å), 3 Ga at 3.52 Å and 6 Ba (3 at 4.02 and 3 at 4.07 Å)", "Zn": "8 Ba at 3.45 to 3.64 Å", "Ga": "8 Ba (2 at 3.44 and 6 at 3.52 Å) [cube]"}, "lowest_mixture_of_other_formulas": [{"formula": "Ba2Zn", "space_group": "I4/mmm", "share_of_atoms": 0.49, "formation_energy_eV_per_atom": -0.149, "structure_is_from": "the Materials Project"}, {"formula": "Ba8Ga7", "space_group": "P2_13", "share_of_atoms": 0.306, "formation_energy_eV_per_atom": -0.468, "structure_is_from": "the Materials Project"}, {"formula": "Ba2Zn3", "space_group": "Immm", "share_of_atoms": 0.204, "formation_energy_eV_per_atom": -0.215, "structure_is_from": "Alexandria"}], "energy_above_that_mixture_meV_per_atom": 65}, "structure": {"cell": {"a": 5.79, "c": 28.268}, "sites": [["Ba", "6c", 0, 0, 0.1218], ["Ba", "6c", 0, 0, 0.3728], ["Zn", "6c", 0, 0, 0.2506], ["Ga", "3a", 0, 0, 0]], "relaxed_in": "r²SCAN", "before_relaxation": {"source": "a calculated one from the Alexandria database", "space_group": "R-3m", "cell": {"a": 5.819, "c": 28.534}, "sites": [["Ba", "6c", 0, 0, 0.122], ["Ba", "6c", 0, 0, 0.3728], ["Zn", "6c", 0, 0, 0.2507], ["Ga", "3a", 0, 0, 0]]}}, "notes_on_the_results": {"notes": ["The magnetic order is undecided, since the lowest states are too close to rank with confidence. DFT often gives a metal weak moments that the real one lacks, so this one's may not be real."]}, "run_times": {"relaxation_and_ground_state": ["The learned potential PET-MAD, first guess at the structure, which DFT may not use (7 atoms): 13 s on 4 vCPUs (AMD EPYC).", "r²SCAN single point, 6 runs (7 atoms): from 6 s (108 k-points, light settings) to 47 s (108 k-points, spin-polarised, light settings) on 4 vCPUs, summing to 2.5 min.", "r²SCAN single point, 6 runs (14 atoms, spin-polarised, light settings): from 9 s to 21 s (both of those: 54 k-points) on 16 vCPUs (AMD EPYC), summing to 83 s.", "r²SCAN relaxation, 3 runs (7 atoms): from 12 s (392 k-points, 5 steps) to 90 s (392 k-points, spin-polarised, 4 steps) on 16 vCPUs (AMD EPYC), summing to 2.0 min.", "r²SCAN single point with band energies (7 atoms, 392 k-points, bands at 98 k-points, spin-polarised): 31 s on 16 vCPUs (AMD EPYC).", "Together these used 74 vCPU-minutes."]}}